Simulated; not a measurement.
{"formula": "Sr2Cu3AuGa4", "space_group": "P-4m2", "property": "Mössbauer parameters", "of": {"nucleus": "197Au"}, "method": {"name": "r²SCAN", "program": "dft", "known_error": "Those of linear gold(I) were 11 to 38% too small, and those of square-planar gold(III) up to 1.9 mm/s off, most of all where the measured one is near zero."}, "notes": ["Spin–orbit coupling is left out, which can move the gradients at and beside Au. In our tests it moved some heavy elements' by next to nothing, and Bi's in Bi₂Se₃ by over half.", "The line was fitted to shifts from −1.47 to +2.45 mm/s, so one outside that range may be further off."], "values": {"sites": {"Au": {"isomer_shift_mm_per_s": null, "quadrupole_splitting_mm_per_s": 0.5, "Vzz_1e21_V_per_m2": 4.69, "asymmetry": 0, "Vzz_axis": "along c"}}}, "structure": {"cell": {"a": 4.319, "c": 10.382}, "sites": [["Sr", "2g", 0, 0.5, 0.2529], ["Cu", "1a", 0, 0, 0], ["Cu", "2g", 0, 0.5, 0.6247], ["Au", "1b", 0.5, 0.5, 0], ["Ga", "1c", 0.5, 0.5, 0.5], ["Ga", "1d", 0, 0, 0.5], ["Ga", "2g", 0, 0.5, 0.868]], "relaxed_in": "r²SCAN", "starting_structure": "a calculated one from the Alexandria database"}, "ground_state": {"method": "r²SCAN", "program": "dft", "energy_above_hull_meV_per_atom": 65, "magnetic_order": "none"}, "notes_on_the_results": {"notes": ["The parameters are for atoms at rest. Velocities are for the γ ray of 77.3 keV. The splitting has the sign of eQVzz, for the ground level's tabulated quadrupole moment Q of +547 mb (Stone, IAEA, INDC(NDS)-0833, 2021).", "At Au the isomer shift comes out as +4.23 mm/s.", "At Au, a coarser mesh of k-points changes the quadrupole splitting by 0.04 mm/s.", "By Löwdin's projections in the DFT code, Au's d orbitals hold 9.57 electrons, and dxy + dx²−y² − (dxz + dyz)/2 − dz² is 0.00, with z along the axis of Vzz. These counts move charge from anions to cations, so they compare only between sites with like neighbours, and to about 0.03 electron. A positive imbalance makes Vzz more positive, but uneven p orbitals, which aren't counted, often outweigh it.", "The isomer shift is against a source in Pt, from the density at the nucleus by a straight line that is fitted to the measured shifts of 12 sites. It misses those by nearly a fifth of their range, so the shift isn't given as a value."]}, "run_times": {"this_property": ["r²SCAN single point with electric field gradients (10 atoms, 2,000 k-points): 72 s on 4 vCPUs (Intel Xeon).", "r²SCAN single point with electric field gradients on a coarser k-mesh as a check (10 atoms, 968 k-points): 32 s on 4 vCPUs (Intel Xeon).", "r²SCAN single point (10 atoms, 432 k-points): 55 s on 4 vCPUs (AMD EPYC).", "Together these used 11 vCPU-minutes."]}}